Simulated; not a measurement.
{"material": "amorphous Ta₆₄La₂₂Hf₁₄ oxide", "family": "optical oxide films and glasses", "design": {"base": "Ta", "second": "Hf", "second_percent": 14, "third": "La", "third_percent": 22, "fourth": null, "fourth_percent": 0}, "nominal_atomic_percent": {"Hf": 4.36, "La": 6.85, "O": 68.85, "Ta": 19.94}, "method": "One cell of this glass, which learned potentials quenched from the melt and DFT then relaxed. One cell's values scatter about the glass's. Springs kept the hot anions from pairing. So fast a quench leaves more disorder than a real glass has, and the composition may really crystallise or unmix. VASP then calculated the cells in r²SCAN+rVV10 at one k-point, without spin. A cell counts as relaxed if no force is over 0.15 eV/Å. A learned potential proposes how the ions follow a strain or a field, and directions in which it slides are pinned. That can leave one cell's modulus a fifth too high. The moduli are Voigt's averages, an upper bound. Neighbours are counted within 1.32 times the cation's usual distance to its three nearest anions, and their means are over the cations. The mean bond length averages each kind of bond's median. The formation energy is from the elements' crystals and molecules, whose runs had their own cutoff and k-meshes, with no correction. The electrons' responses are plain r²SCAN's. The spectrum is of independent electrons on a finer mesh, with the empty bands raised by HSE06's shift. Tauc's line is fitted where α is 30,000 to 200,000 per cm, and no gap is given where it ends well below the cells' lowest transitions. The index is at 633 nm, from ε∞ in a finite field, with that spectrum's dispersion.", "check_against_measurements": {"summary": "Against measurements on dense films and bulk glasses of oxides and oxynitrides, this method's mean error, and its root-mean-square error in a change, were: density 1% low and 5% (45 cases); Young's modulus 18% low and 21% (29 cases); index 1% high and 3% (34 cases); dielectric constant κ 3% low and 37% (76 cases); Tauc gap 13% low and 23% (31 cases, and 1 with no value). Over amorphous materials of all sorts, they were 1% high and 2% for 50 bond lengths, and 1% high and 13% for 53 coordination numbers. No formation energy or thermal conductivity was compared.", "properties": {"density": {"bar": "met", "least_change_taken_as_resolved": "12%"}, "Young's modulus": {"bar": "missed, with an error in a change of 21% (23% among films), against a bar of 11% and 64% for predicting no change", "least_change_taken_as_resolved": "26%"}, "refractive index": {"bar": "missed, with an error in a change of 4.1% among films, against a bar of 3.5% and 19% for predicting no change", "least_change_taken_as_resolved": "7%"}, "dielectric constant κ": {"bar": "missed, with an error in a change of 37% (45% among films), against a bar of 15% and 90% for predicting no change", "least_change_taken_as_resolved": "57%"}, "Tauc gap": {"bar": "missed, with an error in a change of 23%, against a bar of 9% and 39% for predicting no change", "least_change_taken_as_resolved": "26%"}, "mean bond length": {"bar": "missed, with an error in a change of 2.7% among films, against a bar of 2% and 22% for predicting no change", "least_change_taken_as_resolved": "4%"}, "mean coordination number": {"bar": "missed, with an error in a change of 13% (15% among films), against a bar of 10% and 69% for predicting no change", "least_change_taken_as_resolved": "17%"}}}, "atoms_in_the_cell": {"Hf": 4, "La": 7, "O": 66, "Ta": 19}, "density_g_per_cm3": 7.484, "youngs_modulus_gpa": 86.238, "mean_coordination": 6.3, "mean_bond_length_angstrom": 2.14, "formation_energy_ev_per_atom": -3.313, "static_dielectric_constant": 17.938, "refractive_index": 2.05, "tauc_gap_ev": 4.942, "bulk_modulus_gpa": 72.007, "shear_modulus_gpa": 33.158, "electronic_dielectric_constant": 4.057, "hse06_gap_between_levels_at_gamma_ev": 4.807, "failures": [], "structure_from_the_learned_potential": {"cubic_cell_side_angstrom": 11.201, "positions_angstrom": {"Hf": [[2.719, 2.577, 4.077], [7.609, 5.495, 0.015], [7.866, 2.158, 0.582], [8.292, 7.526, 2.997]], "La": [[9.74, 4.941, 6.448], [10.351, 8.475, 7.812], [6.171, 10.422, 5.379], [4.738, 4.464, 7.417], [3.126, 9.408, 2.516], [0.821, 2.036, 7.762], [0.79, 6.249, 2.743]], "O": [[3.582, 3.381, 10.852], [0.589, 9.781, 6.287], [7.758, 3.947, 1.597], [7.863, 9.059, 1.872], [0.84, 6.111, 10.438], [2.968, 0.534, 4.328], [1.857, 1.326, 0.498], [5.515, 10.304, 3.173], [4.367, 10.926, 0.9], [0.88, 3.461, 10.136], [10.932, 8.888, 10.161], [7.931, 5.564, 4.39], [5.727, 2.422, 8.466], [1.514, 7.734, 8.496], [9.986, 2.247, 0.756], [9.581, 5.039, 11.061], [10.062, 8.29, 3.69], [10.512, 4.317, 4.095], [4.967, 8.319, 1.396], [5.071, 10.536, 8.402], [7.532, 0.517, 1.662], [7.408, 4.127, 7.164], [2.942, 5.36, 8.926], [7.674, 7.148, 10.073], [6.231, 6.431, 7.909], [1.318, 9.724, 3.991], [8.088, 9.411, 8.669], [1.17, 2.196, 5.392], [0.757, 2.316, 2.891], [5.443, 5.86, 5.419], [8.797, 2.579, 3.651], [1.285, 4.367, 1.204], [0.706, 4.504, 7.663], [3.141, 2.672, 7.802], [2.541, 0.204, 7.247], [6.354, 8.629, 6.886], [6.303, 9.998, 10.788], [10.328, 0.347, 4.099], [4.824, 5.318, 2.771], [9.562, 5.983, 2.312], [8.613, 6.98, 6.557], [3.162, 6.209, 0.583], [9.198, 9.784, 5.965], [4.023, 3.674, 5.134], [10.14, 6.199, 8.535], [9.619, 3.42, 8.661], [7.454, 3.666, 10.188], [3.842, 9.381, 5.411], [2.171, 4.63, 3.791], [5.064, 1.008, 6.222], [6.994, 8.118, 4.417], [0.318, 6.738, 6.183], [4.875, 8.211, 9.594], [3.8, 0.78, 9.893], [8.172, 1.163, 9.978], [5.59, 5.547, 10.963], [1.262, 8.088, 1.296], [10.423, 0.059, 8.392], [6.996, 6.517, 1.684], [2.716, 9.357, 10.542], [2.978, 7.135, 3.565], [5.813, 2.047, 0.461], [10.05, 2.503, 6.193], [7.864, 1.145, 7.354], [3.64, 2.291, 2.304], [3.07, 6.019, 6.265]], "Ta": [[10.589, 2.224, 4.451], [4.982, 6.446, 1.27], [4.459, 10.112, 10.178], [6.553, 8.033, 8.865], [6.856, 7.017, 5.984], [8.637, 0.004, 8.597], [3.752, 5.573, 4.358], [2.443, 4.823, 10.67], [1.26, 8.086, 10.596], [0.618, 2.577, 0.998], [1.609, 6.188, 7.401], [4.249, 1.126, 7.872], [8.758, 4.437, 3.178], [6.448, 10.217, 1.535], [7.604, 2.854, 8.445], [4.005, 1.718, 0.572], [10.637, 4.782, 9.618], [2.393, 10.449, 5.557], [10.59, 9.801, 4.734]]}}, "structure_relaxed_by_dft": {"cubic_cell_side_angstrom": 11.11, "positions_angstrom": {"Hf": [[2.809, 2.364, 4.031], [7.329, 5.401, 0.036], [7.842, 2.061, 0.259], [8.193, 7.446, 3.08]], "La": [[9.773, 4.994, 6.329], [10.374, 8.436, 7.88], [5.831, 10.265, 5.379], [4.763, 4.576, 7.585], [3.082, 9.41, 2.539], [0.794, 2.016, 7.796], [0.888, 6.051, 2.725]], "O": [[3.539, 3.34, 10.697], [0.617, 9.837, 6.302], [7.734, 3.786, 1.487], [7.869, 8.886, 1.81], [0.775, 6.048, 10.47], [2.98, 0.336, 3.764], [1.878, 1.196, 0.511], [5.631, 10.274, 3.109], [4.458, 10.824, 0.79], [0.847, 3.419, 10.11], [10.815, 8.839, 10.214], [7.904, 5.525, 4.401], [5.665, 2.399, 8.057], [1.515, 7.703, 8.565], [9.932, 2.108, 0.649], [9.351, 4.979, 10.955], [9.837, 8.285, 3.952], [10.462, 4.256, 3.932], [5.026, 8.261, 1.468], [5.135, 10.614, 8.236], [7.504, 0.394, 1.257], [7.453, 4.281, 7.012], [2.939, 5.436, 8.947], [7.476, 7.119, 10.137], [6.26, 6.462, 7.956], [1.147, 9.809, 3.985], [8.104, 9.412, 8.697], [1.342, 1.567, 5.324], [0.792, 2.228, 2.878], [5.461, 5.746, 5.513], [8.707, 2.588, 3.711], [1.309, 4.246, 1.257], [0.726, 4.568, 7.683], [3.063, 2.776, 7.787], [2.38, 0.17, 7.464], [6.398, 8.606, 6.917], [6.202, 9.636, 10.54], [10.022, 0.361, 4.024], [4.984, 4.919, 2.857], [9.519, 5.983, 2.334], [8.689, 7.065, 6.481], [3.017, 6.182, 0.738], [9.137, 10.076, 6.269], [4.146, 3.462, 5.104], [9.992, 6.196, 8.511], [9.558, 3.406, 8.534], [7.243, 3.688, 9.919], [3.594, 9.356, 5.303], [2.199, 4.456, 3.905], [4.206, 0.809, 5.909], [6.845, 8.029, 4.473], [0.396, 6.784, 6.174], [4.637, 8.241, 9.223], [3.689, 0.795, 9.758], [8.056, 1.209, 9.483], [5.32, 5.521, 11.086], [1.2, 8.047, 1.448], [10.41, 0.176, 8.373], [6.895, 6.339, 1.836], [2.666, 9.312, 10.606], [3.406, 6.878, 3.265], [5.796, 2.054, 0.318], [10.286, 2.613, 6.096], [7.821, 1.327, 6.923], [3.686, 2.356, 2.228], [3.092, 5.911, 6.219]], "Ta": [[10.518, 2.2, 4.31], [4.827, 6.378, 1.602], [4.353, 10.026, 9.988], [6.513, 8.181, 8.931], [6.888, 6.92, 6.087], [8.654, 11.091, 7.999], [3.911, 5.275, 4.392], [2.429, 4.816, 10.669], [1.227, 8.028, 10.653], [0.633, 2.461, 0.93], [1.681, 6.191, 7.398], [4.088, 1.188, 7.796], [8.632, 4.413, 3.08], [6.423, 9.99, 1.434], [7.594, 2.854, 8.179], [4.016, 1.705, 0.52], [10.492, 4.776, 9.577], [2.333, 10.697, 5.52], [10.494, 9.826, 4.788]]}}, "run_times": ["melt and quench on the learned potential PET-MAD-S 1.6 (with VASP's single points, to correct its pressure), 6 runs (96 to 103 atoms): 8,131 to 13,511 s each on 4 vCPUs (AMD EPYC).", "r²SCAN+rVV10 relaxation in VASP, 6 runs (96 to 103 atoms): 2,037 to 11,901 s each on 16 vCPUs (AMD EPYC, Intel Xeon).", "r²SCAN response to a field in VASP, 4 runs (96 to 103 atoms): 1,927 to 4,122 s each on 16 vCPUs (AMD EPYC, Intel Xeon).", "r²SCAN+rVV10 force constants in VASP, 4 runs (96 to 103 atoms): 960 to 1,622 s each on 16 vCPUs (AMD EPYC, Intel Xeon).", "r²SCAN+rVV10 elastic constants in VASP, 6 runs (96 to 103 atoms): 1,303 to 3,896 s each on 16 vCPUs (AMD EPYC, Intel Xeon).", "HSE06 levels in VASP, 4 runs (96 to 103 atoms): 327 to 569 s each on 16 vCPUs (AMD EPYC, Intel Xeon).", "r²SCAN optical spectrum in VASP, 4 runs (96 to 103 atoms): 979 to 1,343 s each on 16 vCPUs (AMD EPYC).", "a step, with no result: 8,186 s on 16 vCPUs (AMD EPYC)."]}